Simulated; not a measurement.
{"formula": "Na4CmO4", "space_group": "C2/m", "property": "refractive index and optical absorption", "method": {"name": "r²SCAN by independent particles, moved to HSE06's gap, without excitons, local fields, phonons or spin–orbit coupling", "program": "dft", "known_error": "We have no test on magnets, and in our tests on 54 other crystals with direct gaps over 1.2 eV, it missed the refractive index measured below the gap by 3% on average."}, "notes": ["The onsets share the error of HSE06's gap. We have no test on such magnets, and in our tests on four magnetic dioxides of actinides HSE06 missed the measured gap by 0.3 eV on average.", "The remaining notes are on the crystal's structure and ground state.", "Nearly all the compounds of Cm from which the hull is built are copies of like elements' compounds, so a missing competing phase is likelier than usual.", "A partly filled 5f shell has several states in r²SCAN, and a calculation can end in one that is up to 0.1 eV per atom above the lowest, with another gap and another ranking of the magnetic orders.", "The ground state's moments on curium are the spins alone, without the orbital moments that spin–orbit coupling brings. The real moments on curium, and their order, may be quite different, or they may vanish.", "r²SCAN puts the filled 5f levels of curium too high and the empty ones too low, so the real gap may be much wider than r²SCAN's, as it was by 1.5 to 2 eV in our tests of three dioxides.", "r²SCAN can choose the wrong magnetic order, or give one to a crystal that really has none."], "caution": "Some of these results are doubtful; see the notes after them.", "values": {"refractive_index_at_long_wavelengths": 1.87, "electronic_permittivity": 3.49, "refractive_index_at_589_nm": 1.86, "refractive_index_at_589_nm_by_polarisation": {"at 29° from c": 1.63, "at 17° from b": 1.83, "at 56° from a": 2.11}, "birefringence_at_long_wavelengths": 0.243, "birefringence_at_589_nm": 0.486, "abbe_number": null, "onset_of_direct_absorption_at_1_per_μm_eV": 1.87, "onset_above_band_gap_eV": 0.08, "onset_of_direct_absorption_at_10_per_μm_eV": 3.24, "direct_absorption_at_589_nm_per_μm": 5.8, "efficiency_of_an_ideal_solar_cell_0.5_μm_thick_by_direct_absorption_percent": 20.7}, "structure": {"cell": {"a": 11.438, "b": 3.483, "c": 7.981, "beta": 121.9}, "sites": [["Na", "4i", 0.2059, 0, 0.8256], ["Na", "4i", 0.3698, 0, 0.5969], ["Cm", "2a", 0, 0, 0], ["O", "4i", 0.1918, 0, 0.2738], ["O", "4i", 0.4232, 0, 0.1182]], "relaxed_in": "r²SCAN", "starting_structure": "a guess, made by putting other elements into another crystal's structure, with its cell estimated from like compounds, by learned potentials and a fit to DFT's volumes"}, "ground_state": {"method": "r²SCAN", "program": "dft", "energy_above_hull_meV_per_atom": 22, "magnetic_order": "antiferromagnetic"}, "notes_on_the_results": {"notes": ["Every transition is moved up by 1.20 eV, which makes the least direct gap 1.84 eV, as in HSE06. The band gap in HSE06 is 1.79 eV, and without phonons nothing is absorbed between the two.", "The transition across r²SCAN's least direct gap is forbidden or nearly so: its Kane energy 2|p|²/m is under 0.01 eV. The first transition at that point whose mean Kane energy is 1 eV or more lies 2.93 eV higher.", "Some polarisation reaches 1 per μm at 1.85 eV, and at 1.96 eV all of them do, a spread of 0.11 eV. The first polarisation lies at 43° from b and the last at 26° from b, 69° apart.", "Up to 9 eV, the mean ε₂, smoothed by 0.1 eV, has 5 peaks, of which the lowest in energy and the most prominent are 0.86 at 2.1 eV, 1.1 at 3.3 eV, 4.6 at 4.9 eV and 3.4 at 8.1 eV.", "Light of 589 nm lies above the direct gap, so the index there is the real part of a complex one, which we haven't tested and which can change fast with the wavelength. The mean index doesn't rise from 656 nm to 486, where it is 2.11 and 1.92, so it has no Abbe number.", "Sunlight (AM1.5G) offers 19.9 mA/cm² above the band gap of 1.79 eV, of which a film 500 nm thick on a mirror, with no reflection at its front, absorbs 15.1 by direct transitions. With only the radiative loss of a perfect absorber with that gap, a film's efficiency would be 20.7%. That is as uncertain as the absorption near the edge.", "The shift exceeds the gap that it corrects, so the strength of the absorption near the edge is uncertain. Where that absorption is strong, the index is uncertain too, even at long wavelengths. In a magnet one shift for all transitions is crude, and those within an ion's own shell, which colour many such crystals, are missing. If p, d or f levels of Cm form a band edge, spin–orbit coupling mixes them, which can brighten a weak or forbidden transition, though not one that parity forbids, and can shrink the spread between polarisations. r²SCAN misplaces the f levels of Cm, so the transitions from or to them are unreliable."]}, "run_times": {"this_property": ["HSE06 single point with band energies, 2 runs (18 atoms, 36 k-points, bands at 7 k-points, spin-polarised): 7.2 to 7.9 min each on 16 vCPUs (Intel Xeon).", "PBEsol+U single point, 2 runs (18 atoms, 12 k-points, spin-polarised): 11 to 12 s each on 4 vCPUs (Intel Xeon).", "PBEsol+U search for the lowest filling of the orbitals (18 atoms, 12 k-points, spin-polarised, light settings): 27 s on 4 vCPUs (Intel Xeon).", "r²SCAN single point with independent-particle optics, 2 runs (18 atoms, 144 k-points, spin-polarised): 54 s (1 k-point for the optics, 48 empty bands) and 17 min (81 empty bands, k·p interpolation between the k-points) on 16 vCPUs (Intel Xeon).", "Together these used 8.9 vCPU-hours."]}}